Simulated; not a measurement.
{"formula": "KIn2Br3", "space_group": "I4/mmm", "property": "effective masses", "method": {"name": "r²SCAN+rVV10 without spin–orbit coupling or phonons, as the bare bands' conductivity masses, averaged over each edge's carriers at 300 K", "program": "The DFT code and BoltzTraP2 26.3.1", "known_error": "In our tests against HSE06 with spin–orbit coupling, r²SCAN's mean masses were 8% off for the electrons of 12 semiconductors and 13% off for the holes of nine, which were mostly too light."}, "notes": ["A carrier's mass is the harmonic mean over directions.", "The distance to the next band is the least at one k-point, among the states within 0.1 eV of the edge.", "Spin–orbit coupling on its heavy atoms can change the masses markedly.", "Coordinates of k are in the reciprocal axes of the conventional cell.", "The remaining notes are on the crystal's structure and ground state.", "The gap of a halide in r²SCAN+rVV10 is typically 25 to 35% too narrow, by our tests."], "values": {"electron_mass_mₑ": 0.35, "electron_masses_by_direction_mₑ": {"in the ab plane": 0.27, "along c": 0.77}, "electron_density_of_states_mass_mₑ": 0.93, "effective_density_of_conduction_states_at_300_K_per_cm3": 2.3e+19, "conduction_bottom_at": "zone-boundary point k = (0.5, 0, 0.5)", "distance_to_the_next_conduction_band_eV": 0.06, "hole_mass_mₑ": 0.44, "hole_masses_by_direction_mₑ": {"in the ab plane": 0.29, "along c": 24}, "hole_density_of_states_mass_mₑ": 1.6, "effective_density_of_valence_states_at_300_K_per_cm3": 5e+19, "valence_top_at": "near k = (0.5, 0, 0)", "distance_to_the_next_valence_band_eV": 0.28}, "structure": {"cell": {"a": 4.624, "c": 19.697}, "sites": [["K", "2a", 0, 0, 0], ["In", "4e", 0, 0, 0.3338], ["Br", "2b", 0, 0, 0.5], ["Br", "4e", 0, 0, 0.1636]], "relaxed_in": "r²SCAN+rVV10", "starting_structure": "a calculated one from the Alexandria database"}, "ground_state": {"method": "r²SCAN+rVV10", "program": "dft", "energy_above_hull_meV_per_atom": 50, "magnetic_order": "none"}, "run_times": {"this_property": ["r²SCAN+rVV10 single point with band energies, 2 runs (6 atoms, 75 k-points): 8 s (bands at 30 k-points) and 14 s (bands at 97 k-points) on 4 vCPUs (Intel Xeon).", "r²SCAN+rVV10 single point with band energies, 4 runs (6 atoms, 75 k-points): from 5 s (bands at 157 k-points) to 12 s (bands at 320 k-points) on 16 vCPUs (Intel Xeon), summing to 35 s.", "BoltzTraP2, band interpolation and Boltzmann transport (6 atoms, 4 bands, 514 irreducible k-points): 16 s on 4 vCPUs (AMD EPYC).", "Together these used 12 vCPU-minutes."]}}